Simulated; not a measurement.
{"formula": "Mg2Ga2Te2S3", "space_group": "P-3m1", "property": "band gap", "method": {"name": "HSE06, without phonons or spin–orbit coupling, but for the values that name the coupling", "program": "dft", "known_error": "In our tests on 150 semiconductors to which it gave 1 to 4 eV, HSE06 missed the measured gap by 0.3 eV on average, and was up to about 1 eV too narrow in ionic ones."}, "notes": ["The change that spin–orbit coupling makes to the gap is from HSE06 made self-consistent with it.", "In our tests on 16 gaps under 4 eV, HSE06 with the coupling was 0.2 eV narrower than measured on average, and it can be 1 eV narrower in an ionic crystal."], "structure": {"cell": {"a": 3.939, "c": 16.008}, "sites": [["Mg", "2d", "1/3", "2/3", 0.0922], ["Ga", "2d", "1/3", "2/3", 0.6932], ["Te", "2d", "1/3", "2/3", 0.3878], ["S", "1a", 0, 0, 0], ["S", "2d", "1/3", "2/3", 0.83]], "relaxed_in": "r²SCAN+rVV10", "starting_structure": "a calculated one, made by putting other elements into a structure from the Materials Project or the Crystallography Open Database and relaxing it with the learned potential PET-OMat"}, "values": {"band_gap_eV": 2.05, "gap_type": "indirect", "valence_top_at": "Γ", "conduction_bottom_at": "M", "least_direct_gap_eV": 2.85, "least_direct_gap_at": "M", "band_gap_with_spin_orbit_eV": 1.75, "least_direct_gap_with_spin_orbit_eV": 2.61}, "ground_state": {"method": "r²SCAN+rVV10", "program": "dft", "energy_above_hull_meV_per_atom": 22, "band_gap_eV": 1.59, "band_gap_with_spin_orbit_eV": 1.34, "magnetic_order": "none"}, "run_times": {"this_property": ["HSE06 single point (9 atoms, 72 k-points): 8 s on 16 vCPUs (AMD EPYC).", "HSE06 single point with band energies (9 atoms, 25 k-points, bands at 1 k-point): 10 s on 16 vCPUs (AMD EPYC).", "HSE06+SOC single point with band energies (9 atoms, 25 k-points, bands at 1 k-point): 44 s on 16 vCPUs (AMD EPYC).", "Together these used 17 vCPU-minutes."]}}